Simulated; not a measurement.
{"formula": "In6TeO12", "space_group": "R-3", "property": "surface energy and band edges", "of": {"face": "(2 1 -3 4)", "termination": "O, with In6TeO10 at 0.41 Å beneath it as cut"}, "method": {"name": "r²SCAN on a slab, with HSE06 for the band edges that are marked so", "program": "dft", "known_error": "In our tests on ten faces, ionisation energies were on average 0.4 eV off in HSE06 and 0.8 in r²SCAN, and up to 1.1 and 1.7 too low (MgO), and seven faces' affinities 0.3 and 0.4 eV off on average, and up to 0.9 and 1.2; the surface energy is untested."}, "notes": ["The band edges are the crystal's own, and leave out the face's states in the gap.", "The cut breaks 15.6 In–O (2.08 to 2.30 Å) and 1.6 Te–O (1.94 Å) bonds per nm², besides 1.6 In–O (2.70 Å) contacts, for the two new faces together.", "The slab is bare and stoichiometric. A learned potential (PET-OMat) chose its cut and starting positions, from which r²SCAN relaxed it, with its middle held. A reconstruction may have been missed.", "The values leave out spin–orbit coupling.", "The remaining notes are on the crystal's structure and ground state.", "The gap of an oxide of Zn, Cd, In or tetravalent Sn in r²SCAN is often half the real one."], "caution": "Some of these results are doubtful; see the notes after them.", "structure": {"cell": {"a": 9.479, "c": 9.016}, "sites": [["In", "18f", 0.0361, 0.2507, 0.6447], ["Te", "3a", 0, 0, 0], ["O", "18f", 0.0221, 0.2207, 0.3962], ["O", "18f", 0.0272, 0.1839, 0.8842]], "relaxed_in": "r²SCAN", "starting_structure": "a calculated one from the Materials Project", "slab": {"atoms": 171, "thickness_A": 16.4, "surface_cell": {"a": 6.24, "b": 20.63, "gamma": 95.3}}}, "values": {"surface_energy_J_per_m2": 1.39, "ionisation_energy_eV": 6.92, "electron_affinity_eV": 5.01, "ionisation_energy_hse06_eV": 7.59, "electron_affinity_hse06_eV": 4.72, "gap_at_face_eV": 0.61, "filled_surface_states_above_valence_top_eV": 1.17, "empty_surface_states_below_conduction_bottom_eV": 0.14, "tensile_surface_stress_averaged_over_directions_N_per_m": 0.9, "outer_atoms_move_out_from_slab_middle_A": {"O": 0.17}}, "ground_state": {"method": "r²SCAN", "program": "dft", "energy_above_hull_meV_per_atom": 4, "magnetic_order": "none"}, "notes_on_the_results": {"notes": ["Another cut of this face, which the learned potential puts about as low or lower, wasn't calculated to the end or failed a check."]}, "run_times": {"this_property": ["The learned potential PET-OMat, first guess at the structure, which DFT may not use (19 atoms): 10 s on 4 vCPUs (AMD EPYC).", "The learned potential PET-OMat, screening and relaxations of candidate slabs, 3 runs (at most 128 atoms): from 1.9 min (1 face) to 8.4 min (14 faces) on 16 vCPUs (AMD EPYC), summing to 13 min.", "r²SCAN relaxation in a fixed cell, 8 runs (cell with vacuum): from 18 s (38 atoms, 9 k-points, 6 steps) to 4.4 min (171 atoms, 8 k-points, 6 steps) on 16 vCPUs (AMD EPYC), summing to 10 min.", "r²SCAN single point, 11 runs: from 16 s (19 atoms, 190 k-points) to 2.6 min (171 atoms, 10 k-points, cell with vacuum) on 16 vCPUs (AMD EPYC), summing to 9.1 min.", "r²SCAN single point, 4 runs: from 13 s (19 atoms, 4×4×4 k-mesh) to 46 s (19 atoms, 72 k-points) on 4 vCPUs (AMD EPYC), summing to 1.8 min.", "r²SCAN single point with band energies, 4 runs (cell with vacuum): from 47 s (57 atoms, 16 k-points, bands at 20 k-points) to 6.7 min (171 atoms, 10 k-points, bands at 11 k-points) on 16 vCPUs (AMD EPYC), summing to 11 min.", "r²SCAN single point with band energies (19 atoms, 54 k-points, bands at 1 k-point): 12 s on 4 vCPUs (AMD EPYC).", "HSE06 single point with band energies (19 atoms, 54 k-points, bands at 2 k-points): 46 s on 16 vCPUs (AMD EPYC).", "HSE06 single point, 2 runs (4 k-points, cell with vacuum): 4.3 min (38 atoms) and 17 min (76 atoms) on 16 vCPUs (AMD EPYC).", "HSE06 single point (114 atoms, 3 k-points, cell with vacuum): 1.7 h on 32 vCPUs (AMD EPYC).", "Together these used 73 vCPU-hours.", "These runs were for 4 cuts of its faces together."]}}